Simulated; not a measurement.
{"formula": "NaC2O3N2H3", "space_group": "P2_1/m", "property": "large polarons", "method": {"name": "r²SCAN, by Fröhlich's model and Feynman's solution of it, from the band masses, the Born charges and the vibrations at Γ", "program": "dft", "known_error": "In our tests on six simple semiconductors and halides, the electrons' coupling lay within 20% of the value that follows from measurements in five (listed by Devreese, arXiv:cond-mat/0004497) and was half of it in CuCl (whose measured phonon we took from memory), and holes, edges of d or f bands and compounds of Pb, Bi or Po weren't tested."}, "notes": ["Masses are in electron masses, at the polar phonons' energy from each band edge, and α is the Fröhlich coupling. The model leaves out short-range forces, which can trap a carrier whatever its α.", "The remaining notes are on the crystal's structure and ground state.", "The gap in r²SCAN is typically 20 to 30% too narrow, by our tests."], "caution": "Some of these results are doubtful; see the notes after them.", "structure": {"cell": {"a": 4.983, "b": 6.316, "c": 7.29, "beta": 107.07}, "sites": [["Na", "2a", 0, 0, 0], ["C", "2e", 0.2262, 0.25, 0.44], ["C", "2e", 0.4515, 0.25, 0.6116], ["O", "2e", 0.1673, 0.25, 0.809], ["O", "2e", 0.5348, 0.25, 0.2719], ["O", "2e", 0.6276, 0.25, 0.935], ["N", "2e", 0.2541, 0.25, 0.2685], ["N", "2e", 0.4093, 0.25, 0.7826], ["H", "2e", 0.011, 0.25, 0.4447], ["H", "2e", 0.5339, 0.25, 0.1355], ["H", "2e", 0.6684, 0.25, 0.6138]], "relaxed_in": "r²SCAN", "starting_structure": "a measured one from the Crystallography Open Database"}, "values": {"electron_frohlich_coupling": 6.32, "electron_polaron_binding_meV": null, "electron_polaron_mass_m_e": null, "hole_frohlich_coupling": 3.64, "hole_polaron_binding_meV": 211, "hole_polaron_mass_m_e": 4.9, "mean_longitudinal_polar_phonon_meV": 56}, "ground_state": {"method": "r²SCAN", "program": "dft", "energy_above_hull_meV_per_atom": 579, "magnetic_order": "none"}, "notes_on_the_results": {"notes": ["ε∞ is 2.94 and ε₀ is 5.13, and 1/ε∞ − 1/ε₀, as a mean over directions, is 0.146. The longitudinal polar modes that screen most lie between 25 and 193 meV. One mean stands for them only roughly.", "Electrons, at Γ: the conductivity mass is 5.6, and α uses ⟨√m⟩² = 6.0. Summed over the polar modes, α is 6.32, and with a mean phonon of 54 meV the length √(ħ/2mω) is 3.4 Å. The polaron is bound by 388 meV, and its mass is 68. With the band's anisotropy, the coupling adds to the polaron's mass, to first order, as α = 7.87 would in a round band. By direction and band, the masses run from about 1.9 to 14 or more, so one mass stands for them only roughly. The polaron's binding and mass count as no value, since so strongly coupled a carrier may well trap itself and hop, which a large polaron's model doesn't describe. Many carriers would lie further from the edge than the band was followed, so the conductivity mass and the polaron's mass are rough.", "Holes, at Γ: the conductivity mass is 2.1, and α uses ⟨√m⟩² = 2.1. Summed over the polar modes, α is 3.64, and with a mean phonon of 55 meV the length √(ħ/2mω) is 5.8 Å. The polaron is bound by 211 meV, and its mass is 4.9. By direction and band, the masses run from about 1.2 to 4.0 or more, so one mass stands for them only roughly. So heavy a carrier, with so short a length, may really be a small polaron, which this model doesn't describe.", "Each band within 0.12 eV of an edge is calculated out to 0.4 Å⁻¹ from it, and interpolated smoothly between the calculated directions. The conductivity mass is from the carriers' mean squared speed in those bands, by Boltzmann's weights. Their kT is set to two fifths of the phonons' energy, so that a parabolic band's current would be carried at that energy.", "For the coupling and the range of masses, a band is taken as a parabola in each direction, which understates α and the polaron's mass where it flattens further out. Where it doesn't reach the phonons' energy, the parabola is fitted where it comes nearest to that, and is rough. In the coupling, a split-off band counts by its Boltzmann factor at 300 K, or is left out if it's over 0.04 eV away and flat in some direction. A polaron's mass is the conductivity mass times the factor that Feynman's whole solution gives for the ellipsoid that best fits its band."]}, "run_times": {"this_property": ["r²SCAN DFPT Γ-point phonons, permittivity and Born charges with their ground state (22 atoms, 72 k-points, further k-points of its own for the field's response): 38 s on 16 vCPUs (AMD EPYC).", "r²SCAN single point with band energies (22 atoms, 48 k-points, bands at 105 k-points): 7 s on 16 vCPUs (AMD EPYC).", "Together these used 12 vCPU-minutes."]}}